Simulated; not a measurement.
{"formula": "BaAg2GeF8", "space_group": "P2/m", "property": "electric field gradients and quadrupole couplings", "method": {"name": "r²SCAN", "program": "dft", "known_error": "In our tests on 74 crystals, 83 quadrupole couplings of various elements lay typically 10% from the measured ones, and within 25% four times in five, though small ones can be far off."}, "notes": ["The gradients are for atoms at rest. Vzz is the tensor's principal value of largest size. A coupling is the size of eQVzz/h, for the isotope's tabulated quadrupole moment Q (Stone, IAEA, INDC(NDS)-0833, 2021). A site's number counts its element's sites in the structure's order.", "The remaining notes are on the crystal's structure and ground state.", "r²SCAN puts Cu's and Ag's filled d levels too high, so such a compound's gap is typically 1 to 2 eV too narrow, and can close."], "structure": {"cell": {"a": 4.515, "b": 7.546, "c": 5.459, "beta": 98.75}, "sites": [["Ag", "2i", 0, 0.2561, 0], ["Ba", "1g", 0.5, 0, 0.5], ["Ge", "1h", 0.5, 0.5, 0.5], ["F", "2m", 0.0435, 0, 0.7584], ["F", "2n", 0.1518, 0.5, 0.2909], ["F", "4o", 0.375, 0.3253, 0.6883]], "relaxed_in": "r²SCAN", "starting_structure": "a calculated one from the Alexandria database"}, "values": {"sites": {"Ag": {"Vzz_1e21_V_per_m2": 11.5, "asymmetry": 0.23}, "Ba": {"Vzz_1e21_V_per_m2": -16.5, "asymmetry": 0.77, "Vzz_axis": "at 39° to its shortest bond (to F)", "isotope": "137Ba", "quadrupole_coupling_size_MHz": 94.0, "highest_NQR_line_MHz": 51.4}, "Ge": {"Vzz_1e21_V_per_m2": 2.34, "asymmetry": 0.62, "isotope": "73Ge", "quadrupole_coupling_size_MHz": 11.1, "highest_NQR_line_MHz": 1.79}, "F1": {"Vzz_1e21_V_per_m2": 3.22, "asymmetry": 0.3}, "F2": {"Vzz_1e21_V_per_m2": 13.7, "asymmetry": 0.28}, "F3": {"Vzz_1e21_V_per_m2": 13.3, "asymmetry": 0.12}}}, "ground_state": {"method": "r²SCAN", "program": "dft", "energy_above_hull_meV_per_atom": 87, "magnetic_order": "none"}, "run_times": {"this_property": ["r²SCAN single point with electric field gradients (12 atoms, 224 k-points): 16 s on 4 vCPUs (AMD EPYC)."]}}